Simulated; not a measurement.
{"formula": "TiNiGa", "space_group": "P6_3/mmc", "property": "magnetic moments under pressure", "method": {"name": "r²SCAN, from cells of slightly less and more volume with the shape and atoms relaxed, at 0 K", "program": "dft", "known_error": "In our tests of r²SCAN on three strongly magnetic metals, the net moment's fall with pressure was within 12% of the measured one in two of them, but three times too small in YFe₂, and in 29 crystals whose d ln m/d ln V was 1 or more, another meta-GGA found no magnetic order in half, and typically differed by a factor of two in the rest."}, "notes": ["The remaining notes are on the crystal's structure and ground state.", "r²SCAN can give a metal moments that are too large, or that the real one lacks, and can choose the wrong order."], "caution": "The crystal's structure or ground state is in some doubt; see the notes after the results.", "structure": {"cell": {"a": 4.167, "c": 5.419}, "sites": [["Ti", "2a", 0, 0, 0], ["Ni", "2c", "1/3", "2/3", 0.25], ["Ga", "2d", "1/3", "2/3", 0.75]], "relaxed_in": "r²SCAN", "starting_structure": "a calculated one from the Alexandria database"}, "values": {"log_moment_slope_with_log_volume": 1.86, "hydrostatic_bulk_modulus_GPa": 150}, "ground_state": {"method": "r²SCAN", "program": "dft", "energy_above_hull_meV_per_atom": 29, "magnetic_order": "antiferromagnetic"}, "notes_on_the_results": {"notes": ["With 2% less and more volume (steps of 0.02 in ln V), and the shape and atoms relaxed, in the same magnetic order, the pressure changes by +3.12 and −2.88 GPa, which is a bulk modulus of 150 GPa. Each 1% of volume changes a by 0.24% and c by 0.52%.", "The integral of the spin density's size, which is 0.19 μB per atom, changes by −3.84% when squeezed and by +3.61% when stretched, so d ln m/d ln V is 1.86.", "The remaining notes are on the crystal's structure and ground state.", "The crystal lies 29 meV per atom above another structure of this formula, a measured one (COD 1522447) in space group P-62m.", "In its magnetic order, a distortion shifts atoms by up to 0.02 Å, which is averaged out in the structure that is given."]}, "run_times": {"this_property": ["r²SCAN relaxation in a fixed cell, 5 runs (12 atoms, 720 k-points, spin-polarised): from 14 s (1 step) to 74 s (3 steps) on 16 vCPUs, summing to 4.2 min."]}}